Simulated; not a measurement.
{"formula": "K2CeScS4", "space_group": "P2/m", "property": "band gap", "method": {"name": "HSE06, without phonons or spin–orbit coupling", "program": "dft", "known_error": "We have no test on such magnets, and in our tests on 44 magnetic insulators of 3d metals HSE06 missed the measured gap by 0.7 eV on average."}, "notes": ["Coordinates of k are in the reciprocal axes of the conventional cell.", "The remaining notes are on the crystal's structure and ground state.", "r²SCAN leaves the 4f electron of trivalent Ce at the Fermi level, which can make an insulator a metal. A partly filled 4f shell has several states in r²SCAN, and a calculation can end in one that is up to 0.1 eV per atom above the lowest.", "r²SCAN+rVV10 can choose the wrong magnetic order, or give one to a crystal that really has none."], "caution": "The crystal's structure or ground state is in some doubt; see the notes after the results.", "structure": {"cell": {"a": 6.97, "b": 4.017, "c": 7.605, "beta": 107.61}, "sites": [["K", "1a", 0, 0, 0], ["K", "1e", 0.5, 0.5, 0], ["Ce", "1f", 0, 0.5, 0.5], ["Sc", "1g", 0.5, 0, 0.5], ["S", "2m", 0.2567, 0, 0.7055], ["S", "2n", 0.2856, 0.5, 0.3027]], "relaxed_in": "r²SCAN+rVV10", "starting_structure": "a calculated one from the Alexandria database"}, "values": {"band_gap_eV": 2.52, "gap_type": "direct", "valence_top_at": "zone-boundary point k = (0.5, 0.5, −0.5)", "conduction_bottom_at": "zone-boundary point k = (0.5, 0.5, −0.5)", "least_direct_gap_eV": 2.52}, "ground_state": {"method": "r²SCAN+rVV10", "program": "dft", "energy_above_hull_meV_per_atom": 35, "band_gap_eV": 0.34, "magnetic_order": "ferromagnetic", "kind_of_order_is_decided_in_this_method": false}, "notes_on_the_results": {"notes": ["Both edges belong to the majority spin.", "The valence bands are as high at the zone-boundary point k = (0, 0.5, 0), to within 0.01 eV.", "The remaining notes are on the crystal's structure and ground state.", "The magnetic order is undecided, since the lowest states are too close to rank with confidence.", "The gap depends on the order: in r²SCAN+rVV10 and on the same k-points, another state, with opposed spins and no net moment, has a gap that is 0.05 eV wider."]}, "run_times": {"this_property": ["HSE06 single point with band energies (8 atoms, 45 k-points, bands at 9 k-points, spin-polarised): 5.1 min on 16 vCPUs (Intel Xeon)."]}}